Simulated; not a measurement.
{"series": "Conductors on both sides of about 10 Å of melt-quenched Ta2ON", "what_changes": "the conductor", "about": "These values are gathered from the members' own records, and the series may have further members that aren't given here. A pair of members is compared in the methods that have both. The methods disagree on it if two put it in opposite orders, each by more than any stated margin, and it's otherwise too close to tell if one is within that margin. Signs are counted likewise. A percentage is null where the mean size is within the margin. Agreement between methods doesn't show that they're right.", "quantities": [{"quantity": "the specific resistance at 300 K, in fΩ m²", "methods_and_checks": ["Landauer transmission at zero bias between perfect leads, by plane-wave DFT, with every method on one structure. The value is 1/G − (1/G₁ + 1/G₂)/2, where G₁ and G₂ are the ballistic conductances of the two leads alone. Each quenched film is another random sample. In our first ten, a film's three samples spanned a median 19% in resistance, and 5% (but up to 42%) in rigid work. So a difference of that size between members may be chance, however well the methods agree on it. This method missed its lab check. On sharp joins of 27 pairs of elemental metals, the main method differed from the resistances measured in cold, mostly sputtered multilayers by a factor of 1.8 on average, with 16 too high, and several off by over threefold. A magnet counted by a quarter of the sum of its two spins' resistances. Without the 4 pairs that mix most in those samples the mean factor was 1.6. Where two pairs' measurements differ by over 75%, it ordered them rightly 83% of the time. Through a layer of h-BN it was many orders of magnitude under the one measurement, whose transferred sheet may not have been in clean contact. We found no usable measurement for a conducting liner, a residue or a compound's join."], "members": [{"member": "Cu(111)", "note": "The film is disordered, apart from any layering: in its most ordered slice of 16 heavy atoms, the strongest Bragg peak off the normal has 0.80 of a lattice's amplitude, against 0.68 for random places. Of its 15 O atoms, the lower lead bonds to none and the upper to none. Of its 15 N atoms, the lower lead bonds to 1 and the upper to none. Other samples, in r²SCAN: 6.21 (0.19 J/m² higher) and 4.7 (0.59 J/m² higher).", "r²SCAN": 4.7, "PBEsol": 4.37, "LAK": 4.93}, {"member": "Mo(110)", "note": "The film is partly ordered: in its most ordered slice of 16 heavy atoms, the strongest Bragg peak off the normal has 0.86 of a lattice's amplitude, against 0.69 for random places. Of its 17 O atoms, the lower lead bonds to none and the upper to 2. Of its 17 N atoms, the lower lead bonds to none and the upper to 3. Other samples, in r²SCAN: 6.34 (0.41 J/m² higher) and 6.42 (0.48 J/m² higher).", "r²SCAN": 7.53, "PBEsol": 6.59, "LAK": 8.15}, {"member": "Ru(0001)", "note": "The film is disordered, apart from any layering: in its most ordered slice of 16 heavy atoms, the strongest Bragg peak off the normal has 0.82 of a lattice's amplitude, against 0.70 for random places. Of its 15 O atoms, the lower lead bonds to none and the upper to none. Of its 15 N atoms, the lower lead bonds to none and the upper to none. Other samples, in r²SCAN: 6.57 (0.39 J/m² higher) and 8.88 (0.68 J/m² higher).", "r²SCAN": 6.13, "PBEsol": 5.26, "LAK": 6.76}], "agreement": {"margin": 0.02, "all methods": {"on_each_member's_sign": {"agree": 3, "disagree": 0}, "on_each_pair's_order": {"agree": 3, "disagree": 0}}, "PBEsol against r²SCAN": {"on_each_member's_sign": {"agree": 3, "disagree": 0}, "on_each_pair's_order": {"agree": 3, "disagree": 0}, "mean_difference": -0.713, "mean_absolute_difference_as_percent_of_the_mean_size": 11.7, "mean_absolute_difference_in_changes_between_members_as_percent_of_their_mean_size": 21.6}, "LAK against r²SCAN": {"on_each_member's_sign": {"agree": 3, "disagree": 0}, "on_each_pair's_order": {"agree": 3, "disagree": 0}, "mean_difference": 0.493, "mean_absolute_difference_as_percent_of_the_mean_size": 8.1, "mean_absolute_difference_in_changes_between_members_as_percent_of_their_mean_size": 14.1}}}, {"quantity": "the least rigid work of separation that was found, in J/m²", "methods_and_checks": ["Plane-wave DFT, at 0 K, with the other methods as single points. Each quenched film is another random sample. In our first ten, a film's three samples spanned a median 19% in resistance, and 5% (but up to 42%) in rigid work. So a difference of that size between members may be chance, however well the methods agree on it. The stack is parted at the weakest rigid cut that was found, which may run through the film, along one of its faces or just inside a lead. The rigid work of separation leaves each half's atoms as they were. Works of adhesion missed our lab check, on 12 similar pairs, nearly all with Cu. Clean cells at 0 K differed from the measurements, most of which were made hot, by 99% of their size on average (10 too high)."], "members": [{"member": "Cu(111)", "note": "The film is disordered, apart from any layering: in its most ordered slice of 16 heavy atoms, the strongest Bragg peak off the normal has 0.80 of a lattice's amplitude, against 0.68 for random places. Of its 15 O atoms, the lower lead bonds to none and the upper to none. Of its 15 N atoms, the lower lead bonds to 1 and the upper to none. The cut leaves the film whole, and tears 14 Cu from the upper lead (whose planes have 14). Other samples, in r²SCAN: 2.91 and 2.78.", "r²SCAN": 2.91, "PBEsol": 3.04, "RPBE": 2.06}, {"member": "Mo(110)", "note": "The film is partly ordered: in its most ordered slice of 16 heavy atoms, the strongest Bragg peak off the normal has 0.86 of a lattice's amplitude, against 0.69 for random places. Of its 17 O atoms, the lower lead bonds to none and the upper to 2. Of its 17 N atoms, the lower lead bonds to none and the upper to 3. The cut leaves 16 Ta + 6 N + 6 O of the film below it and 18 Ta + 11 N + 11 O above. Other samples, in r²SCAN: 4.27 and 4.02.", "r²SCAN": 4.25, "PBEsol": 4.14, "RPBE": 3.12}, {"member": "Ru(0001)", "note": "The film is disordered, apart from any layering: in its most ordered slice of 16 heavy atoms, the strongest Bragg peak off the normal has 0.82 of a lattice's amplitude, against 0.70 for random places. Of its 15 O atoms, the lower lead bonds to none and the upper to none. Of its 15 N atoms, the lower lead bonds to none and the upper to none. The cut leaves 8 Ta + 4 O + 2 N of the film below it and 22 Ta + 13 N + 11 O above. Other samples, in r²SCAN: 3.61 and 4.31.", "r²SCAN": 3.5, "PBEsol": 3.52, "RPBE": 2.61}], "agreement": {"margin": 0.05, "all methods": {"on_each_member's_sign": {"agree": 3, "disagree": 0}, "on_each_pair's_order": {"agree": 3, "disagree": 0}}, "PBEsol against r²SCAN": {"on_each_member's_sign": {"agree": 3, "disagree": 0}, "on_each_pair's_order": {"agree": 3, "disagree": 0}, "mean_difference": 0.0133, "mean_absolute_difference_as_percent_of_the_mean_size": 2.4, "mean_absolute_difference_in_changes_between_members_as_percent_of_their_mean_size": 17.9}, "RPBE against r²SCAN": {"on_each_member's_sign": {"agree": 3, "disagree": 0}, "on_each_pair's_order": {"agree": 3, "disagree": 0}, "mean_difference": -0.957, "mean_absolute_difference_as_percent_of_the_mean_size": 26.9, "mean_absolute_difference_in_changes_between_members_as_percent_of_their_mean_size": 20.9}}}]}